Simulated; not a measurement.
{"formula": "Ba2IBrF2", "space_group": "P4mm", "property": "refractive index and optical absorption", "method": {"name": "r²SCAN with spin–orbit coupling, by independent particles, with the shift that would give HSE06's gap without the coupling, and without excitons, local fields or phonons", "program": "dft", "known_error": "In our tests it missed 15 measured gaps of compounds of Tl, Pb or Bi by 0.4 eV on average, mostly too low, and eight refractive indices were 4% too high."}, "notes": ["Each transition is smeared by 0.1 eV, which limits how well an onset is placed.", "The onsets rest on HSE06's gap, which is too narrow in such halides, and leave out excitons, which lower a real edge and so take back part of that error. In our tests on five, that gap lay from 1.5 eV under the measured edge of absorption to 0.3 above it.", "The remaining notes are on the crystal's structure and ground state.", "The gap of a halide in r²SCAN+rVV10 is typically 25 to 35% too narrow, by our tests.", "With spin–orbit coupling a gap in r²SCAN+rVV10 is usually too narrow, so it needn't be nearer the real one than the gap without."], "values": {"refractive_index_at_long_wavelengths": 1.83, "electronic_permittivity": 3.36, "refractive_index_at_589_nm": 1.87, "refractive_index_at_589_nm_by_polarisation": {"across c": 1.87, "along c": 1.85}, "birefringence_at_long_wavelengths": 0.02, "birefringence_at_589_nm": 0.022, "abbe_number": 35, "onset_of_direct_absorption_at_1_per_μm_eV": 5.5, "onset_above_band_gap_eV": 0.37, "onset_of_direct_absorption_at_10_per_μm_eV": 6.37, "direct_absorption_at_589_nm_per_μm": 0, "efficiency_of_an_ideal_solar_cell_0.5_μm_thick_by_direct_absorption_percent": 0.0}, "structure": {"cell": {"a": 4.556, "c": 7.802}, "sites": [["Ba", "1a", 0, 0, 0], ["Ba", "1b", 0.5, 0.5, 0.3538], ["I", "1a", 0, 0, 0.5435], ["Br", "1b", 0.5, 0.5, 0.8537], ["F", "2c", 0.5, 0, 0.1819]], "relaxed_in": "r²SCAN+rVV10", "starting_structure": "a calculated one from the Materials Project"}, "ground_state": {"method": "r²SCAN+rVV10", "program": "dft", "energy_above_hull_meV_per_atom": 9, "magnetic_order": "none"}, "notes_on_the_results": {"notes": ["Every transition is moved up by 0.58 eV, which without the coupling would make the least direct gap 5.43 eV, as in HSE06. The coupling narrows r²SCAN's least direct gap by 0.30 eV, to 4.55 eV, which the shift makes 5.13 eV. It narrows r²SCAN's band gap by 0.30 eV, and the same change turns the 5.43 eV in HSE06 into 5.13 eV.", "Direct absorption that is under 1 per μm, but can still matter in a thick piece, begins at the least direct gap of 5.13 eV.", "Some polarisation reaches 1 per μm at 5.38 eV, and at 6.24 eV all of them do, a spread of 0.86 eV. By axis, it is first reached at 5.38 eV across c and 6.24 eV along c.", "Up to 12 eV, the mean ε₂, smoothed by 0.1 eV, has peaks of 7.0 at 7.6 eV and 3.9 at 10.3 eV.", "Without the coupling, by the same functional and shift, absorption would reach 1 per μm at 5.68 eV, which is 0.25 eV above its band gap of 5.43 eV; the spread between polarisations would be 0.92 eV; the index at 589 nm would be 1.86; the Abbe number would be 36.0; a film's efficiency would be 0.0%."]}, "run_times": {"this_property": ["r²SCAN single point, 2 runs (6 atoms): 5 s (75 k-points) and 9 s (256 k-points) on 4 vCPUs (AMD EPYC).", "r²SCAN single point with band energies, 2 runs (6 atoms, 75 k-points): 9 s (bands at 12 k-points) and 13 s (bands at 63 k-points) on 4 vCPUs (Intel Xeon).", "HSE06 single point with band energies (6 atoms, 32 k-points, bands at 1 k-point): 8 s on 16 vCPUs (AMD EPYC).", "r²SCAN+SOC single point with band energies (6 atoms, 75 k-points, with a search for the band edges over many further k-points): 7 s on 16 vCPUs (AMD EPYC).", "r²SCAN+SOC single point with independent-particle optics (6 atoms, 128 k-points, 16,000-point k-mesh for the optics, 138 bands): 8.3 min on 16 vCPUs (AMD EPYC).", "r²SCAN single point with independent-particle optics (6 atoms, 128 k-points, 16,000-point k-mesh for the optics, 69 bands): 74 s on 16 vCPUs (AMD EPYC).", "r²SCAN single point with independent-particle optics (6 atoms, 100 k-points, 50-point k-mesh for the optics, 69 bands, k·p interpolation between the k-points): 28 s on 4 vCPUs (AMD EPYC).", "Together these used 2.7 vCPU-hours."]}}